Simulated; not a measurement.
{"formula": "CuMg3Sn2S8", "space_group": "Imm2", "property": "Bader charges", "method": {"name": "r²SCAN, with Bader's analysis of the density", "program": "our DFT code", "known_error": "In our tests on over 100 crystals, our DFT code's and VASP's mean charges of an element differed by 0.01 e in the median, and by about 0.3 e at most, in perchlorates, where our DFT code's match a calculation with all the electrons."}, "notes": ["Sites are numbered by element in the order of the structure's list, and are given only where an element's atoms differ by 0.05 e or more.", "A Bader charge is not an oxidation state: in a salt it's usually smaller, and in an alloy it also counts how the atoms share the space.", "Our own script averages the atoms' charges, and gives any maximum of the density on a bond between two like atoms of a non-metal or metalloid to those atoms.", "Electrons between the atoms, as in an electride, count as an atom's unless the density has a maximum there.", "The values leave out spin–orbit coupling.", "The remaining notes are on the crystal's structure and ground state.", "r²SCAN can give a metal moments that are too large, or that the real one lacks, and can choose the wrong order."], "values": {"mean_charges_e": {"Cu": 0.71, "Mg": 1.69, "Sn": 1.7, "S": -1.15}, "charges_of_unlike_sites_e": {"S1": -1.19, "S2": -0.99, "S3": -1.33, "S4": -1.08}, "mean_basin_volumes_Å3": {"Cu": 14.7, "Mg": 5.8, "Sn": 14.7, "S": 28.7}}, "structure": {"cell": {"a": 7.375, "b": 7.531, "c": 10.474}, "sites": [["Cu", "2a", 0, 0, 0], ["Mg", "2b", 0, 0.5, 0.2823], ["Mg", "4c", 0.2503, 0, 0.3897], ["Sn", "4d", 0, 0.2502, 0.6402], ["S", "4c", 0.24, 0, 0.6346], ["S", "4c", 0.2524, 0, 0.1409], ["S", "4d", 0, 0.23, 0.4017], ["S", "4d", 0, 0.2585, 0.8821]], "relaxed_in": "r²SCAN", "starting_structure": "a calculated one from the Materials Project"}, "ground_state": {"method": "r²SCAN", "program": "our DFT code", "energy_above_hull_meV_per_atom": 64, "magnetic_order": "ferromagnetic"}, "notes_on_the_results": {"notes": ["The remaining notes are on the crystal's structure and ground state.", "The ground state's Fermi level lies about 0.3 eV below a gap of about 0.6 eV, with 1 hole between them for every 14 atoms."]}, "run_times": {"this_property": ["Our DFT code, r²SCAN single point with Bader charges (14 atoms, 384 k-points, spin-polarised): 73 s on 16 vCPUs (AMD EPYC)."]}}